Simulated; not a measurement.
{"subject": "Diffusion of one Zr adatom at an A step (with a square microfacet) of Ni(111)", "series": ["Adatoms at an A step (with a square microfacet) of Ni(111), in which the adatom changes", "Zr adatoms at an A step (with a square microfacet) of metals' close-packed faces, in which the substrate's metal changes"], "substrate": "The cell has Ni₈₀ and one adatom, in 10.05 × 10.36 Å at 90°, and is 24.1 Å high. It was cut from the fcc crystal (a = 3.554 Å in RPBE), with close-packed rows along x, and its lowest 40 atoms are held. The slab is the vicinal (3 2 2) face, whose straight steps have no kinks and lie only four or five rows apart. In RPBE the slab's moments of over 0.3 μB are all parallel. The clean slab was relaxed in each semilocal method, also from one random shake, which found nothing lower by over 0.02 eV. No other reconstruction was tried, whatever the real face does.", "method": {"RPBE": "Plane-wave PAW in the DFT code, with a cutoff of 420 eV (the middle of a smooth one), 3 × 3 k-points centred on Γ, Gaussian smearing of 0.15 eV extrapolated to zero, and a dipole correction. Spin is collinear, with a free moment. Each site and saddle is converged to 0.03 eV/Å on DFT's own forces, and each saddle's DFT curvature along its path is negative or nearly zero, unless a doubt says otherwise. Forces had an SCF tolerance of 1e-6 eV an atom, which is looser than the default. Each energy had the default, and the program's search for lower electronic states. In a magnetic slab that search keeps the order of the slab's moments.", "r²SCAN+rVV10": "Converged in the same way at its own lattice constant (-2.5%), with a cutoff of 510 eV. Its points began at RPBE's, and it had no search of its own for other sites or paths.", "search": "The learned potential PET-OMat-S v1.0.0, corrected to this case's 30 RPBE points, proposed the structures. From 17 unlike places it found 5 sites and traced 4 paths between sites, and 2 exchanges with one surface atom, of which DFT followed the lowest if it came within about 0.6 eV of the hops. Every energy here is DFT's, but which sites a saddle joins, and the stability of each point in other directions, rest on that corrected potential.", "left_out": "The energies have no zero-point or thermal part, and no spin–orbit coupling. The cell is neutral, and the surface has no defects but those named."}, "known_errors": ["Against 5 measured barriers along steps, r²SCAN+rVV10's median error is 35% (0.27 eV), and against 10 measured Ehrlich–Schwoebel barriers it is 0.15 eV (120% of their mean size), with 0.68 eV the worst. PBEsol's are 39% and 136%, and RPBE's 30% and 98%. Always guessing the median measured value would err by 18% and 0.05 eV (44%), so both miss our marks. It was noticed afterwards that one measured descent probably counts from a trap at the step's brink. Counted so, r²SCAN+rVV10's median error falls to 0.10 eV (85%), which still misses. Real steps have kinks, at which descent can be easier. On flat faces, mostly of metals, r²SCAN+rVV10's barriers have a median error of 26% against 87 measurements, which misses our mark of 20%.", "Against 26 measured adsorption energies of metal atoms, nearly all on metals, r²SCAN+rVV10's median error is 26% (0.53 eV; always guessing the measured median gives 15%), and it binds too strongly in 21. That misses our mark of 10%.", "A harder search from other starts, begun on another potential, was made for 7 random cases of this sort (1 slower one had not ended, and may do worse). It changed none of 27 barriers by over 0.03 eV, and 1 more had a value in only one of the searches. Rearranged structures are only met by chance, and it met one over 0.1 eV below the usual search's lowest in none of those cases.", "In 4 random cases at steps, one more layer with a finer k-mesh and more vacuum changed barriers by a mean of 0.02 eV (4% of their mean size) and at most 0.05 eV, and adsorption energies by a mean of 0.01 eV (1% or less of their mean size) and at most 0.01 eV. It changed one case's Ehrlich–Schwoebel barriers by more, from +0.09 to -0.06 eV by a hop, and from -0.07 to -0.16 by exchange. Wider terraces weren't tried. "], "meanings": "An adsorption energy is from the clean slab and the free atom, and is negative where the atom binds. The terrace's hop runs along the step, between the first and second rows behind the edge's own. A barrier for descending counts from the lowest site at the brink, or from the terrace's if the brink has none. An Ehrlich–Schwoebel barrier is the descent's saddle less that of the terrace's hop. In an exchange the adatom takes the place of an atom of the edge, and pushes it out to the step's foot. Exchange on the terrace and along the foot isn't covered, though on some (100) faces it is the terrace's easier move.", "energies_eV": {"barrier for hopping on the terrace": {"RPBE": 0.089, "r²SCAN+rVV10": 0.067}, "barrier for hopping along the step's foot": {"RPBE": 0.206, "r²SCAN+rVV10": 0.15}, "barrier for descending by a hop": {"RPBE": 0.869, "r²SCAN+rVV10": 0.837}, "Ehrlich–Schwoebel barrier, by a hop": {"RPBE": 1.06}, "barrier for descending by exchange": {"RPBE": 0.141, "r²SCAN+rVV10": 0.251}, "Ehrlich–Schwoebel barrier, by exchange": {"RPBE": 0.331}, "energy at the step's foot, from the terrace": {"RPBE": -0.971}, "adsorption energy at the step's foot": {"RPBE": -6.818, "r²SCAN+rVV10": -7.138}}, "rates_per_second": {"about": "At 25, 100, 250 and 400 °C, for crossing one copy of that saddle from the site that its barrier counts from, by transition-state theory with no tunnelling or recrossing. Every method takes RPBE's prefactors, which treat the adatom alone, on a held slab, as a quantum harmonic oscillator. The prefactors haven't been checked against measurements, and an error of 0.1 eV in a barrier changes a rate 49-fold at 25 °C and 5.6-fold at 400 °C.", "hopping on the terrace": {"prefactor": "2.1e12, 2.1e12, 2.1e12, 2.1e12 (from vibrations of 2.5, 2.7 and 6.4 THz at the site, and 3.2 and 6.4 THz across the saddle)", "RPBE": "6.7e10, 1.3e11, 3.0e11, 4.6e11", "r²SCAN+rVV10": "1.6e11, 2.7e11, 4.8e11, 6.7e11"}, "hopping along the step's foot": {"prefactor": "2.3e12, 2.3e12, 2.3e12, 2.3e12 (from vibrations of 2.2, 3.1 and 5.5 THz at the site, and 2.8 and 5.8 THz across the saddle)", "note": "The barrier is under 3 kT from 400 °C in r²SCAN+rVV10. The motion is then no longer by separate hops, and the rate is only a scale.", "RPBE": "7.7e8, 3.9e9, 2.4e10, 6.7e10", "r²SCAN+rVV10": "6.8e9, 2.2e10, 8.4e10, 1.8e11"}, "descending by a hop": {"prefactor": "9.8e11, 9.8e11, 9.8e11, 9.8e11 (from vibrations of 1.2, 3.3 and 6.2 THz at the site, and 4.0 and 6.0 THz across the saddle)", "RPBE": "2.0e-3, 1.8e0, 4.2e3, 3.1e5", "r²SCAN+rVV10": "7.0e-3, 4.9e0, 8.5e3, 5.3e5"}, "descending by exchange": {"prefactor": "2.1e12, 2.1e12, 2.1e12, 2.1e12 (assumed to be that for hopping on the terrace, so these rates may be tenfold off or more)", "note": "The barrier is under 3 kT from 400 °C in RPBE. The motion is then no longer by separate hops, and the rate is only a scale.", "RPBE": "8.8e9, 2.7e10, 9.3e10, 1.9e11", "r²SCAN+rVV10": "1.2e8, 8.7e8, 8.1e9, 2.8e10"}}, "sites_and_saddles_in_RPBE": {"terrace site": {"nearest_neighbours_A": "1 Ni at 2.32, 2 Ni at 2.35", "distance_beyond_the_edge's_row_A": -2.87, "height_over_the_edge's_row_A": 1.84, "most_displaced_atom_of_the_slab": "Ni, by 0.09 Å", "adatom's_Bader_charge_e": 1.14, "adatom's_Hirshfeld_moment_muB_along_the_top_layer's": -0.23, "change_in_the_work_function_eV": -1.05}, "saddle on the terrace": {"energy_over_the_terrace_site_eV": 0.089, "nearest_neighbours_A": "1 Ni at 2.29, 1 Ni at 2.30, 1 Ni at 2.54", "distance_beyond_the_edge's_row_A": -3.32, "height_over_the_edge's_row_A": 1.85, "most_displaced_atom_of_the_slab": "Ni, by 0.12 Å", "adatom's_Bader_charge_e": 1.15, "adatom's_Hirshfeld_moment_muB_along_the_top_layer's": -0.27, "change_in_the_work_function_eV": -1.03, "adatom's_rough_share_of_the_motion_along_the_path": 0.89, "atoms_around_the_adatom_A": "Zr 0.00 0.00 0.00; Ni 0.88 0.65 -2.01; Ni -0.49 -1.64 -1.54; Ni -1.66 0.57 -1.83; Ni 2.04 -1.50 -1.42; Ni -0.43 2.71 -2.33; Ni -2.96 -1.54 -1.49; Ni 0.82 -3.63 -1.14; Ni 3.35 0.58 -1.93; Ni 0.83 -1.27 -3.67; Ni 2.11 2.72 -2.36; Ni -0.43 0.87 -4.08"}, "site at the brink": {"energy_over_the_terrace_site_eV": 0.28, "nearest_neighbours_A": "1 Ni at 2.28, 1 Ni at 2.32, 1 Ni at 2.54", "distance_beyond_the_edge's_row_A": -0.96, "height_over_the_edge's_row_A": 1.79, "most_displaced_atom_of_the_slab": "Ni, by 0.21 Å", "adatom's_Bader_charge_e": 1.1, "adatom's_Hirshfeld_moment_muB_along_the_top_layer's": -0.3, "change_in_the_work_function_eV": -1.03, "atoms_around_the_adatom_A": "Zr 0.00 0.00 0.00; Ni -0.47 0.90 -2.04; Ni 0.92 -1.48 -1.54; Ni -1.64 -1.27 -1.47; Ni 2.01 0.75 -1.82; Ni -2.95 0.79 -1.89; Ni 0.82 2.91 -2.33; Ni -0.44 -1.11 -3.63; Ni 3.36 -1.30 -1.53; Ni -1.74 2.93 -2.34"}, "saddle of the descent by a hop": {"energy_over_the_terrace_site_eV": 1.149, "nearest_neighbours_A": "2 Ni at 2.21", "distance_beyond_the_edge's_row_A": 0.75, "height_over_the_edge's_row_A": 1.5, "most_displaced_atom_of_the_slab": "Ni, by 0.15 Å", "adatom's_Bader_charge_e": 1.05, "adatom's_Hirshfeld_moment_muB_along_the_top_layer's": -0.29, "change_in_the_work_function_eV": -1.11, "adatom's_rough_share_of_the_motion_along_the_path": 0.91, "atoms_around_the_adatom_A": "Zr 0.00 0.00 0.00; Ni -1.40 0.43 -1.65; Ni 1.40 0.43 -1.65; Ni 0.00 2.47 -1.89; Ni -1.25 -1.50 -3.15; Ni 1.25 -1.50 -3.15; Ni 0.00 0.63 -3.69; Ni -2.54 2.54 -1.97; Ni 2.54 2.54 -1.97; Ni -3.80 0.45 -1.62; Ni 3.80 0.45 -1.62"}, "saddle of the descent by exchange": {"energy_over_the_terrace_site_eV": 0.421, "nearest_neighbours_A": "1 Ni at 2.31, 1 Ni at 2.36, 1 Ni at 2.44, 1 Ni at 2.71", "distance_beyond_the_edge's_row_A": -0.75, "height_over_the_edge's_row_A": 1.46, "most_displaced_atom_of_the_slab": "Ni, by 0.99 Å, with its neighbours 1 Ni at 2.26, 1 Zr at 2.31 Å", "adatom's_Bader_charge_e": 1.16, "adatom's_Hirshfeld_moment_muB_along_the_top_layer's": -0.26, "change_in_the_work_function_eV": -0.89, "adatom's_rough_share_of_the_motion_along_the_path": 0.27}, "site at the step's foot": {"energy_over_the_terrace_site_eV": -0.971, "nearest_neighbours_A": "2 Ni at 2.47, 1 Ni at 2.49, 2 Ni at 2.59", "distance_beyond_the_edge's_row_A": 2.3, "height_over_the_edge's_row_A": 0.06, "most_displaced_atom_of_the_slab": "Ni, by 0.04 Å", "adatom's_Bader_charge_e": 1.26, "adatom's_Hirshfeld_moment_muB_along_the_top_layer's": -0.29, "change_in_the_work_function_eV": -0.62, "atoms_around_the_adatom_A": "Zr 0.00 0.00 0.00; Ni -1.29 0.31 -2.08; Ni 1.30 0.31 -2.08; Ni 0.01 -1.83 -1.69; Ni -1.25 2.21 -0.48; Ni 1.26 2.21 -0.48; Ni -2.50 -1.81 -1.68; Ni 2.52 -1.81 -1.68; Ni 0.01 2.44 -2.57"}, "saddle along the step's foot": {"energy_over_the_terrace_site_eV": -0.765, "nearest_neighbours_A": "1 Ni at 2.32, 2 Ni at 2.53, 1 Ni at 2.54", "distance_beyond_the_edge's_row_A": 2.62, "height_over_the_edge's_row_A": -0.05, "most_displaced_atom_of_the_slab": "Ni, by 0.20 Å", "adatom's_Bader_charge_e": 1.27, "adatom's_Hirshfeld_moment_muB_along_the_top_layer's": -0.29, "change_in_the_work_function_eV": -0.61, "adatom's_rough_share_of_the_motion_along_the_path": 0.93, "atoms_around_the_adatom_A": "Zr 0.00 0.00 0.00; Ni -0.01 0.70 -2.22; Ni 1.27 -1.48 -1.61; Ni -1.28 -1.48 -1.61; Ni -0.01 2.49 -0.46; Ni 2.49 0.63 -1.96; Ni -2.50 0.63 -1.96; Ni 2.48 2.54 -0.43; Ni -2.49 2.54 -0.43; Ni -0.01 -3.60 -1.22; Ni 1.27 2.80 -2.54; Ni -1.28 2.80 -2.54; Ni -0.01 -1.18 -3.83"}}, "clean_surface": {"work_function_eV": {"RPBE": 4.68, "r²SCAN+rVV10": 4.78}, "largest_Hirshfeld_moment_of_an_atom_muB": {"RPBE": 0.77, "r²SCAN+rVV10": 0.92}}, "free_atom": {"moment_muB": {"RPBE": 2.0, "r²SCAN+rVV10": 4.0}, "note": "Each is that method's lowest state, while the real atom has 2 unpaired electrons (by ASE's table)."}, "run_times": ["r²SCAN+rVV10 relaxation of a bulk metal in the DFT code (1 atoms): 9 s on 8 vCPUs (AMD EPYC).", "r²SCAN+rVV10 relaxation of a clean slab (80 atoms): 1,512 s on 16 vCPUs (Intel Xeon 6975P-C).", "RPBE relaxation of a bulk metal in the DFT code (1 atoms): 8 s on 8 vCPUs (AMD EPYC).", "RPBE relaxation of a clean slab, 2 runs (80 atoms): 69 to 337 s each on 16 vCPUs (AMD EPYC).", "search for sites and paths on the learned potential PET-OMat-S v1.0.0 (81 atoms): 102 s on 8 vCPUs (Intel Xeon).", "RPBE single points that steer the search in the DFT code, 5 runs (81 atoms): 22 to 30 s each on one H100.", "search for sites and paths on the learned potential PET-OMat-S v1.0.0, corrected to the DFT points so far, 3 runs (81 atoms): 113 to 385 s each on 8 vCPUs (AMD EPYC).", "RPBE points that settle a minimum, and its search for lower states, in the DFT code, 4 runs (81 atoms): 32 to 68 s each on one H100.", "RPBE points that settle a saddle, and its search for lower states, in the DFT code, 4 runs (81 atoms): 43 to 53 s each on one H100.", "RPBE single point of a clean slab, with the search for lower states, in the DFT code (80 atoms): 314 s on 16 vCPUs (AMD EPYC).", "RPBE states of a free atom in the DFT code (1 atoms): 22 s on 8 vCPUs (AMD EPYC).", "RPBE single points for the adatom's vibrations in the DFT code, 6 runs (81 atoms): 30 to 35 s each on one H100.", "r²SCAN+rVV10 single point of a clean slab, with the search for lower states, in the DFT code (80 atoms): 855 s on 16 vCPUs (Intel Xeon).", "r²SCAN+rVV10 states of a free atom in the DFT code (1 atoms): 112 s on 8 vCPUs (AMD EPYC).", "r²SCAN+rVV10 points that settle a minimum, and its search for lower states, in the DFT code, 3 runs (81 atoms): 63 to 82 s each on one H100.", "r²SCAN+rVV10 points that settle a saddle, and its search for lower states, in the DFT code, 4 runs (81 atoms): 68 to 94 s each on one H100."]}